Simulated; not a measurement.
{"series": "the step X• + H₂ → X–H + H (X is the site's own atom), at the dangling bonds in a stack of SiO₂ on stretched Si(001)", "what_changes": "the site", "about": "These values are gathered from the members' own records, and the series may have further members that aren't given here. A pair of members is compared in the methods that have both. The methods disagree on it if two put it in opposite orders, each by more than any stated margin, and it's otherwise too close to tell if one is within that margin. Signs are counted likewise. A percentage is null where the mean size is within the margin. Agreement between methods doesn't show that they're right.", "quantities": [{"quantity": "the barrier from the start, in eV", "methods_and_checks": ["Plane-wave PAW DFT, with waves that fade out about a cutoff of 510 eV and end at 561, the one k-point (¼, ¼, ¼) and 0.01 eV of Gaussian smearing. A learned potential proposed each route, and r²SCAN and HSE06 each relaxed its ends and its elastic band, unless a member's note says otherwise. The other hybrids are single points on HSE06's path, and the other functionals on r²SCAN's. Each member has its own lowest route, so the partner atoms can differ, as well as what the series changes. A route has a start and an end. Each is this route's own local minimum, with the reactants or the products side by side, and their lowest form can lie well under it. A site alone was relaxed once from the clean stack's structure, with no search for lower forms. Against 10 measured activation energies of H₂'s reaction with dangling bonds and of the H's loss, with zero-point terms, HSE06 was 0.35 eV off on average (16% of their size). That missed our marks, but beat predicting no change between like cases. The others' mean misses were: HISS 0.36 eV (17%), r²SCAN 0.39 eV (18%). At the Si and Ge of a channel, its barriers counted from H₂ in the gas were on average 0.33 eV too low (21%), and its energies to free an H atom 0.48 eV too high (18%). Some of the measured barriers count from H₂ dissolved in the oxide, which could move that first error by 0.1 eV (6%) either way. Those are all in Si, SiGe, SiC or SiO₂, and no other material's, passivant's or step's energy was checked. On SiO₂ on stretched Si(001): The disorder of so small a cell leaves a built-in field of about 0.5 V/nm in the film, in HSE06, which shifts its levels with depth."], "members": [{"member": "a dangling bond on Si, backed by three O, at H113, 3.6 Å into the amorphous SiO₂ from interface 2, stretched Si(001) under SiO₂", "HSE06": 0.47, "HISS": 0.48, "LC-ωPBE": 0.52, "r²SCAN": 0.47, "r²SCAN+rVV10": 0.48, "RPBE": 0.55}, {"member": "a dangling bond on Si, backed by two Si and one O, at H111, 0.7 Å into the Si from interface 2, stretched Si(001) under SiO₂", "note": "In HSE06 and r²SCAN the H that is given off ends bonded to Si12, and not as a free atom.", "HSE06": 0.52, "HISS": 0.67, "LC-ωPBE": 0.81, "r²SCAN": 0.47, "r²SCAN+rVV10": 0.47, "RPBE": 0.4}], "agreement": {"margin": 0.05, "all methods": {"on_each_member's_sign": {"agree": 2, "disagree": 0}, "on_each_pair's_order": {"agree": 0, "disagree": 1}}, "HISS against HSE06": {"on_each_member's_sign": {"agree": 2, "disagree": 0}, "on_each_pair's_order": {"agree": 0, "disagree": 0, "too_close_to_tell": 1}, "mean_difference": 0.08, "mean_absolute_difference_as_percent_of_the_mean_size": 16.2, "mean_absolute_difference_in_changes_between_members_as_percent_of_their_mean_size": 280.0}, "LC-ωPBE against HSE06": {"on_each_member's_sign": {"agree": 2, "disagree": 0}, "on_each_pair's_order": {"agree": 0, "disagree": 0, "too_close_to_tell": 1}, "mean_difference": 0.17, "mean_absolute_difference_as_percent_of_the_mean_size": 34.3, "mean_absolute_difference_in_changes_between_members_as_percent_of_their_mean_size": 480.0}, "r²SCAN against HSE06": {"on_each_member's_sign": {"agree": 2, "disagree": 0}, "on_each_pair's_order": {"agree": 0, "disagree": 0, "too_close_to_tell": 1}, "mean_difference": -0.025, "mean_absolute_difference_as_percent_of_the_mean_size": 5.1, "mean_absolute_difference_in_changes_between_members_as_percent_of_their_mean_size": 100.0}, "r²SCAN+rVV10 against HSE06": {"on_each_member's_sign": {"agree": 2, "disagree": 0}, "on_each_pair's_order": {"agree": 0, "disagree": 0, "too_close_to_tell": 1}, "mean_difference": -0.02, "mean_absolute_difference_as_percent_of_the_mean_size": 6.1, "mean_absolute_difference_in_changes_between_members_as_percent_of_their_mean_size": 120.0}, "RPBE against HSE06": {"on_each_member's_sign": {"agree": 2, "disagree": 0}, "on_each_pair's_order": {"agree": 0, "disagree": 0, "too_close_to_tell": 1}, "mean_difference": -0.02, "mean_absolute_difference_as_percent_of_the_mean_size": 20.2, "mean_absolute_difference_in_changes_between_members_as_percent_of_their_mean_size": 400.0}}}, {"quantity": "the reverse barrier, in eV", "methods_and_checks": ["Plane-wave PAW DFT, with waves that fade out about a cutoff of 510 eV and end at 561, the one k-point (¼, ¼, ¼) and 0.01 eV of Gaussian smearing. A learned potential proposed each route, and r²SCAN and HSE06 each relaxed its ends and its elastic band, unless a member's note says otherwise. The other hybrids are single points on HSE06's path, and the other functionals on r²SCAN's. Each member has its own lowest route, so the partner atoms can differ, as well as what the series changes. A route has a start and an end. Each is this route's own local minimum, with the reactants or the products side by side, and their lowest form can lie well under it. A site alone was relaxed once from the clean stack's structure, with no search for lower forms. Against 10 measured activation energies of H₂'s reaction with dangling bonds and of the H's loss, with zero-point terms, HSE06 was 0.35 eV off on average (16% of their size). That missed our marks, but beat predicting no change between like cases. The others' mean misses were: HISS 0.36 eV (17%), r²SCAN 0.39 eV (18%). At the Si and Ge of a channel, its barriers counted from H₂ in the gas were on average 0.33 eV too low (21%), and its energies to free an H atom 0.48 eV too high (18%). Some of the measured barriers count from H₂ dissolved in the oxide, which could move that first error by 0.1 eV (6%) either way. Those are all in Si, SiGe, SiC or SiO₂, and no other material's, passivant's or step's energy was checked. On SiO₂ on stretched Si(001): The disorder of so small a cell leaves a built-in field of about 0.5 V/nm in the film, in HSE06, which shifts its levels with depth."], "members": [{"member": "a dangling bond on Si, backed by three O, at H113, 3.6 Å into the amorphous SiO₂ from interface 2, stretched Si(001) under SiO₂", "HSE06": 0.15, "HISS": 0.24, "LC-ωPBE": 0.26, "r²SCAN": 0.07, "r²SCAN+rVV10": 0.08, "RPBE": 0.0}, {"member": "a dangling bond on Si, backed by two Si and one O, at H111, 0.7 Å into the Si from interface 2, stretched Si(001) under SiO₂", "note": "In HSE06 and r²SCAN the H that is given off ends bonded to Si12, and not as a free atom.", "r²SCAN": 0.56, "r²SCAN+rVV10": 0.56, "RPBE": 0.46}], "agreement": {"margin": 0.05, "all methods": {"on_each_member's_sign": {"agree": 1, "disagree": 0, "too_close_to_tell": 1}, "on_each_pair's_order": {"agree": 1, "disagree": 0}}, "r²SCAN+rVV10 against r²SCAN": {"on_each_member's_sign": {"agree": 2, "disagree": 0}, "on_each_pair's_order": {"agree": 1, "disagree": 0}, "mean_difference": 0.005, "mean_absolute_difference_as_percent_of_the_mean_size": 1.6, "mean_absolute_difference_in_changes_between_members_as_percent_of_their_mean_size": 2.0}, "RPBE against r²SCAN": {"on_each_member's_sign": {"agree": 1, "disagree": 0, "too_close_to_tell": 1}, "on_each_pair's_order": {"agree": 1, "disagree": 0}, "mean_difference": -0.085, "mean_absolute_difference_as_percent_of_the_mean_size": 27.0, "mean_absolute_difference_in_changes_between_members_as_percent_of_their_mean_size": 6.1}}}, {"quantity": "the reaction energy, in eV", "methods_and_checks": ["Plane-wave PAW DFT, with waves that fade out about a cutoff of 510 eV and end at 561, the one k-point (¼, ¼, ¼) and 0.01 eV of Gaussian smearing. A learned potential proposed each route, and r²SCAN and HSE06 each relaxed its ends and its elastic band, unless a member's note says otherwise. The other hybrids are single points on HSE06's path, and the other functionals on r²SCAN's. Each member has its own lowest route, so the partner atoms can differ, as well as what the series changes. A route has a start and an end. Each is this route's own local minimum, with the reactants or the products side by side, and their lowest form can lie well under it. A site alone was relaxed once from the clean stack's structure, with no search for lower forms. Against 10 measured activation energies of H₂'s reaction with dangling bonds and of the H's loss, with zero-point terms, HSE06 was 0.35 eV off on average (16% of their size). That missed our marks, but beat predicting no change between like cases. The others' mean misses were: HISS 0.36 eV (17%), r²SCAN 0.39 eV (18%). At the Si and Ge of a channel, its barriers counted from H₂ in the gas were on average 0.33 eV too low (21%), and its energies to free an H atom 0.48 eV too high (18%). Some of the measured barriers count from H₂ dissolved in the oxide, which could move that first error by 0.1 eV (6%) either way. Those are all in Si, SiGe, SiC or SiO₂, and no other material's, passivant's or step's energy was checked. On SiO₂ on stretched Si(001): The disorder of so small a cell leaves a built-in field of about 0.5 V/nm in the film, in HSE06, which shifts its levels with depth."], "members": [{"member": "a dangling bond on Si, backed by three O, at H113, 3.6 Å into the amorphous SiO₂ from interface 2, stretched Si(001) under SiO₂", "HSE06": 0.32, "HISS": 0.24, "LC-ωPBE": 0.26, "r²SCAN": 0.4, "r²SCAN+rVV10": 0.4, "RPBE": 0.55}, {"member": "a dangling bond on Si, backed by two Si and one O, at H111, 0.7 Å into the Si from interface 2, stretched Si(001) under SiO₂", "note": "In HSE06 and r²SCAN the H that is given off ends bonded to Si12, and not as a free atom.", "r²SCAN": -0.09, "r²SCAN+rVV10": -0.09, "RPBE": -0.06}], "agreement": {"margin": 0.05, "all methods": {"on_each_member's_sign": {"agree": 2, "disagree": 0}, "on_each_pair's_order": {"agree": 1, "disagree": 0}}, "r²SCAN+rVV10 against r²SCAN": {"on_each_member's_sign": {"agree": 2, "disagree": 0}, "on_each_pair's_order": {"agree": 1, "disagree": 0}, "mean_difference": 0.0, "mean_absolute_difference_as_percent_of_the_mean_size": 0.0, "mean_absolute_difference_in_changes_between_members_as_percent_of_their_mean_size": 0.0}, "RPBE against r²SCAN": {"on_each_member's_sign": {"agree": 2, "disagree": 0}, "on_each_pair's_order": {"agree": 1, "disagree": 0}, "mean_difference": 0.09, "mean_absolute_difference_as_percent_of_the_mean_size": 36.7, "mean_absolute_difference_in_changes_between_members_as_percent_of_their_mean_size": 24.5}}}, {"quantity": "the top's height over the separated reactants, with the site neutral, any molecule in the gas and any carrier at the band edge of Si, in eV", "methods_and_checks": ["Plane-wave PAW DFT, with waves that fade out about a cutoff of 510 eV and end at 561, the one k-point (¼, ¼, ¼) and 0.01 eV of Gaussian smearing. A learned potential proposed each route, and r²SCAN and HSE06 each relaxed its ends and its elastic band, unless a member's note says otherwise. The other hybrids are single points on HSE06's path, and the other functionals on r²SCAN's. Each member has its own lowest route, so the partner atoms can differ, as well as what the series changes. A route has a start and an end. Each is this route's own local minimum, with the reactants or the products side by side, and their lowest form can lie well under it. A site alone was relaxed once from the clean stack's structure, with no search for lower forms. Against 10 measured activation energies of H₂'s reaction with dangling bonds and of the H's loss, with zero-point terms, HSE06 was 0.35 eV off on average (16% of their size). That missed our marks, but beat predicting no change between like cases. The others' mean misses were: HISS 0.36 eV (17%), r²SCAN 0.39 eV (18%). At the Si and Ge of a channel, its barriers counted from H₂ in the gas were on average 0.33 eV too low (21%), and its energies to free an H atom 0.48 eV too high (18%). Some of the measured barriers count from H₂ dissolved in the oxide, which could move that first error by 0.1 eV (6%) either way. Those are all in Si, SiGe, SiC or SiO₂, and no other material's, passivant's or step's energy was checked. On SiO₂ on stretched Si(001): The disorder of so small a cell leaves a built-in field of about 0.5 V/nm in the film, in HSE06, which shifts its levels with depth."], "members": [{"member": "a dangling bond on Si, backed by three O, at H113, 3.6 Å into the amorphous SiO₂ from interface 2, stretched Si(001) under SiO₂", "HSE06": 0.48, "HISS": 0.48, "LC-ωPBE": 0.56, "r²SCAN": 0.45, "r²SCAN+rVV10": 0.38, "RPBE": 0.65}, {"member": "a dangling bond on Si, backed by two Si and one O, at H111, 0.7 Å into the Si from interface 2, stretched Si(001) under SiO₂", "note": "In HSE06 and r²SCAN the H that is given off ends bonded to Si12, and not as a free atom.", "HSE06": 1.08, "HISS": 1.2, "LC-ωPBE": 1.35, "r²SCAN": 0.96, "r²SCAN+rVV10": 0.87, "RPBE": 1.23}], "agreement": {"margin": 0.05, "all methods": {"on_each_member's_sign": {"agree": 2, "disagree": 0}, "on_each_pair's_order": {"agree": 1, "disagree": 0}}, "HISS against HSE06": {"on_each_member's_sign": {"agree": 2, "disagree": 0}, "on_each_pair's_order": {"agree": 1, "disagree": 0}, "mean_difference": 0.06, "mean_absolute_difference_as_percent_of_the_mean_size": 7.7, "mean_absolute_difference_in_changes_between_members_as_percent_of_their_mean_size": 20.0}, "LC-ωPBE against HSE06": {"on_each_member's_sign": {"agree": 2, "disagree": 0}, "on_each_pair's_order": {"agree": 1, "disagree": 0}, "mean_difference": 0.175, "mean_absolute_difference_as_percent_of_the_mean_size": 22.4, "mean_absolute_difference_in_changes_between_members_as_percent_of_their_mean_size": 31.7}, "r²SCAN against HSE06": {"on_each_member's_sign": {"agree": 2, "disagree": 0}, "on_each_pair's_order": {"agree": 1, "disagree": 0}, "mean_difference": -0.075, "mean_absolute_difference_as_percent_of_the_mean_size": 9.6, "mean_absolute_difference_in_changes_between_members_as_percent_of_their_mean_size": 15.0}, "r²SCAN+rVV10 against HSE06": {"on_each_member's_sign": {"agree": 2, "disagree": 0}, "on_each_pair's_order": {"agree": 1, "disagree": 0}, "mean_difference": -0.155, "mean_absolute_difference_as_percent_of_the_mean_size": 19.9, "mean_absolute_difference_in_changes_between_members_as_percent_of_their_mean_size": 18.3}, "RPBE against HSE06": {"on_each_member's_sign": {"agree": 2, "disagree": 0}, "on_each_pair's_order": {"agree": 1, "disagree": 0}, "mean_difference": 0.16, "mean_absolute_difference_as_percent_of_the_mean_size": 20.5, "mean_absolute_difference_in_changes_between_members_as_percent_of_their_mean_size": 3.3}}}, {"quantity": "the reaction energy between the separated reactants and products, in eV", "methods_and_checks": ["Plane-wave PAW DFT, with waves that fade out about a cutoff of 510 eV and end at 561, the one k-point (¼, ¼, ¼) and 0.01 eV of Gaussian smearing. A learned potential proposed each route, and r²SCAN and HSE06 each relaxed its ends and its elastic band, unless a member's note says otherwise. The other hybrids are single points on HSE06's path, and the other functionals on r²SCAN's. Each member has its own lowest route, so the partner atoms can differ, as well as what the series changes. A route has a start and an end. Each is this route's own local minimum, with the reactants or the products side by side, and their lowest form can lie well under it. A site alone was relaxed once from the clean stack's structure, with no search for lower forms. Against 10 measured activation energies of H₂'s reaction with dangling bonds and of the H's loss, with zero-point terms, HSE06 was 0.35 eV off on average (16% of their size). That missed our marks, but beat predicting no change between like cases. The others' mean misses were: HISS 0.36 eV (17%), r²SCAN 0.39 eV (18%). At the Si and Ge of a channel, its barriers counted from H₂ in the gas were on average 0.33 eV too low (21%), and its energies to free an H atom 0.48 eV too high (18%). Some of the measured barriers count from H₂ dissolved in the oxide, which could move that first error by 0.1 eV (6%) either way. Those are all in Si, SiGe, SiC or SiO₂, and no other material's, passivant's or step's energy was checked. On SiO₂ on stretched Si(001): The disorder of so small a cell leaves a built-in field of about 0.5 V/nm in the film, in HSE06, which shifts its levels with depth."], "members": [{"member": "a dangling bond on Si, backed by three O, at H113, 3.6 Å into the amorphous SiO₂ from interface 2, stretched Si(001) under SiO₂", "HSE06": 0.31, "HISS": 0.23, "LC-ωPBE": 0.27, "r²SCAN": 0.45, "r²SCAN+rVV10": 0.43, "RPBE": 0.52}, {"member": "a dangling bond on Si, backed by two Si and one O, at H111, 0.7 Å into the Si from interface 2, stretched Si(001) under SiO₂", "note": "In HSE06 and r²SCAN the H that is given off ends bonded to Si12, and not as a free atom.", "HSE06": 1.17, "HISS": 1.09, "LC-ωPBE": 1.06, "r²SCAN": 1.27, "r²SCAN+rVV10": 1.24, "RPBE": 1.41}], "agreement": {"margin": 0.05, "all methods": {"on_each_member's_sign": {"agree": 2, "disagree": 0}, "on_each_pair's_order": {"agree": 1, "disagree": 0}}, "HISS against HSE06": {"on_each_member's_sign": {"agree": 2, "disagree": 0}, "on_each_pair's_order": {"agree": 1, "disagree": 0}, "mean_difference": -0.08, "mean_absolute_difference_as_percent_of_the_mean_size": 10.8, "mean_absolute_difference_in_changes_between_members_as_percent_of_their_mean_size": 0.0}, "LC-ωPBE against HSE06": {"on_each_member's_sign": {"agree": 2, "disagree": 0}, "on_each_pair's_order": {"agree": 1, "disagree": 0}, "mean_difference": -0.075, "mean_absolute_difference_as_percent_of_the_mean_size": 10.1, "mean_absolute_difference_in_changes_between_members_as_percent_of_their_mean_size": 8.1}, "r²SCAN against HSE06": {"on_each_member's_sign": {"agree": 2, "disagree": 0}, "on_each_pair's_order": {"agree": 1, "disagree": 0}, "mean_difference": 0.12, "mean_absolute_difference_as_percent_of_the_mean_size": 16.2, "mean_absolute_difference_in_changes_between_members_as_percent_of_their_mean_size": 4.7}, "r²SCAN+rVV10 against HSE06": {"on_each_member's_sign": {"agree": 2, "disagree": 0}, "on_each_pair's_order": {"agree": 1, "disagree": 0}, "mean_difference": 0.095, "mean_absolute_difference_as_percent_of_the_mean_size": 12.8, "mean_absolute_difference_in_changes_between_members_as_percent_of_their_mean_size": 5.8}, "RPBE against HSE06": {"on_each_member's_sign": {"agree": 2, "disagree": 0}, "on_each_pair's_order": {"agree": 1, "disagree": 0}, "mean_difference": 0.225, "mean_absolute_difference_as_percent_of_the_mean_size": 30.4, "mean_absolute_difference_in_changes_between_members_as_percent_of_their_mean_size": 3.5}}}]}